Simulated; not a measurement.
{"formula": "MgSiP2", "space_group": "Pna2_1", "property": "surface energy and band edges", "of": {"face": "(1 1 0)", "terminations": ["MgP, with MgP at 0.38 Å beneath it as cut", "Mg, with P at 0.20 Å beneath it as cut"]}, "method": {"name": "r²SCAN on a slab", "program": "dft"}, "notes": ["The cut breaks 6.1 Mg–P (2.53 to 2.56 Å) and 3.0 Si–P (2.25 to 2.26 Å) bonds per nm², for the two new faces together.", "The slab's two sides differ, so its energy and stress are their means, and any pair of numbers is in the order of the terminations.", "The slab is bare and stoichiometric. A learned potential (PET-OMat) chose its cut.", "The remaining notes are on the crystal's structure and ground state.", "The gap in r²SCAN is typically 20 to 30% too narrow, by our tests."], "caution": "Some of these results are doubtful; see the notes after them.", "structure": {"cell": {"a": 6.574, "b": 8.04, "c": 6.349}, "sites": [["Mg", "4a", 0.0881, 0.1205, 0], ["Si", "4a", 0.0694, 0.626, 0.0038], ["P", "4a", 0.0524, 0.6072, 0.3593], ["P", "4a", 0.1029, 0.1458, 0.3997]], "relaxed_in": "r²SCAN", "starting_structure": "a calculated one from the Alexandria database", "slab": {"atoms": 64, "thickness_A": 20.4, "surface_cell": {"a": 6.35, "b": 10.38, "gamma": 90.0}}}, "values": {"mean_surface_energy_J_per_m2": null, "ionisation_energy_eV": null, "electron_affinity_eV": null}, "ground_state": {"method": "r²SCAN", "program": "dft", "energy_above_hull_meV_per_atom": 0, "magnetic_order": "none"}, "notes_on_the_results": {"notes": ["As cut, the slab has an electric field inside, from a polar cut or from charge that passes between its sides, and it wasn't relaxed. Another termination of this face needn't have one. Such a field tilts a slab's levels, and makes its energy depend on its thickness. So its figures are unreliable, and none is given as a value."], "on_the_method": {"known_error": "None applies, since it gives no value."}}, "run_times": {"this_property": ["The learned potential PET-OMat, first guess at the structure, which DFT may not use (16 atoms): 13 s on 4 vCPUs (AMD EPYC).", "The learned potential PET-OMat, screening and relaxations of candidate slabs, 3 runs (at most 128 atoms): from 1.7 min (1 face) to 11 min (14 faces) on 16 vCPUs (AMD EPYC), summing to 15 min.", "r²SCAN relaxation in a fixed cell, 8 runs (cell with vacuum): from 16 s (32 atoms, 9 k-points, 6 steps) to 42 s (64 atoms, 12 k-points, 6 steps) on 16 vCPUs (AMD EPYC), summing to 3.1 min.", "r²SCAN single point, 15 runs: from 12 s (48 atoms, 6 k-points, cell with vacuum) to 5.5 min (128 atoms, 27 k-points, cell with vacuum) on 16 vCPUs (AMD EPYC), summing to 13 min.", "r²SCAN single point, 8 runs: from 10 s (32 atoms, 4 k-points, cell with vacuum) to 23 s (32 atoms, 20 k-points) on 4 vCPUs (AMD EPYC), summing to 1.9 min.", "r²SCAN single point with band energies, 4 runs (cell with vacuum): from 44 s (48 atoms, 16 k-points, bands at 16 k-points) to 62 s (64 atoms, 15 k-points, bands at 14 k-points) on 16 vCPUs, summing to 3.3 min.", "r²SCAN single point with band energies, 2 runs (16 atoms, bands at 1 k-point): 12 s (36 k-points) and 12 s (24 k-points) on 4 vCPUs (AMD EPYC).", "HSE06 single point with band energies (16 atoms, 36 k-points, bands at 6 k-points): 26 s on 16 vCPUs (AMD EPYC).", "HSE06 single point, 4 runs (cell with vacuum): from 19 s (32 atoms, 4 k-points) to 92 s (48 atoms, 6 k-points) on 16 vCPUs (AMD EPYC), summing to 2.7 min.", "Together these used 10 vCPU-hours.", "These runs were for 6 cuts of its faces together."]}}